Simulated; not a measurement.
{"formula": "LaSb5O12", "space_group": "R-3m", "property": "point defect", "of": {"defect": "interstitial H"}, "method": {"name": "DD-RSH-CAM supercell at one k-point, with the atoms held where r²SCAN left them after a search in PBEsol, and corrected for its size", "program": "VASP 6.6.1, with our DFT code for the band gap and the permittivities, and pydefect 0.10.1 for the correction", "known_error": "This sort of defect wasn't checked systematically, but donors' levels deeper than 0.1 eV were 0.4 eV from measured ones on average, and anion vacancies' 0.2 eV."}, "notes": ["Charges from +1 to −1 were calculated, in a supercell of 72 atoms whose images lie 10.1 Å apart. There, at one mean-value k-point, away from Γ, VASP relaxed 13 defect structures with PBEsol, and then, with r²SCAN, the best at each charge that the defect held. A relaxation stops, often at its first step in the second functional, once it is predicted to gain under 4 meV more in the first or 8 meV in the second, and that gain is counted. One that runs out of steps may have up to 50 meV left. The size correction (after Kumagai and Oba) uses a static permittivity of 11.0 to 12.7 by axis.", "VASP then ran DD-RSH-CAM on four of the defect's structures and on the perfect cell, with the atoms held. Those are the states that were stable in r²SCAN or might become so, and the hybrid hasn't tested any other charge. The valence-band top is the perfect cell's highest level, moved by r²SCAN's step from its k-point to the true top, and the gap of 5.8 eV is DD-RSH-CAM's by our DFT code. These values leave out spin–orbit coupling, which hardly changes the ground state's gap. DD-RSH-CAM's share of exact exchange falls from 100% at short range to 24% at long range, which is the inverse of the crystal's electronic permittivity, and is half way between at 0.3 Å.", "Only its likeliest places were calculated, so a lower one may have been missed. Only the nearest neighbours are listed, so longer bonds may be left out.", "In our tests on nine oxides of Zn, Cd or main-group metals, DD-RSH-CAM's gap was always wider than the measured one, by 0.7 eV on average. So this gap may be too wide, and levels may lie nearer one edge or both than is given.", "The remaining notes are on the crystal's structure and ground state.", "The gap in r²SCAN is typically 20 to 30% too narrow, by our tests."], "caution": "Some of these results are doubtful; see the notes after them.", "values": {"host_band_gap_eV": 5.79, "stable_charges": [1, -1], "transition_levels": [{"charges": "+1/-1", "above_valence_band_eV": 4.81, "below_conduction_band_eV": 0.98}]}, "structure": {"cell": {"a": 7.306, "c": 16.551}, "sites": [["La", "3a", 0, 0, 0], ["Sb", "6c", 0, 0, 0.3476], ["Sb", "9d", 0.5, 0, 0.5], ["O", "18h", 0.1247, 0.8753, 0.1338], ["O", "18h", 0.1316, 0.8684, 0.7167]], "relaxed_in": "r²SCAN", "starting_structure": "a measured one from the Crystallography Open Database"}, "ground_state": {"method": "r²SCAN", "program": "our DFT code", "energy_above_hull_meV_per_atom": 0, "magnetic_order": "none"}, "notes_on_the_results": {"notes": ["As the Fermi level rises through the gap, the defect's charge goes from +1 to −1. (+1/−1) lies 4.81 eV above the valence-band top and 0.98 eV below the conduction-band bottom. It takes more than one electron at once (negative U), and there the charge 0 lies 0.45 eV higher.", "Counting from the valence-band top, the study from r²SCAN's energies, in HSE06's gap of 4.7 eV, has (+1/0) at 3.75 eV; (0/−1) unsettled at 3.79 eV. That puts (+1/0) 0.95 eV below HSE06's conduction-band bottom. That study's energy at a charge of 0 isn't plain r²SCAN's, whose self-interaction tends to spread a carrier. The trapped electron's energy is taken from its orbital, as calculated in the same structure without that carrier. Not all of that study's levels are settled.", "At a charge of +1, it has 1 O at 0.99 Å. At a charge of −1, it has 2 Sb at 1.93 Å and 1 O at 2.35 Å.", "With self-interaction taken out, the study in r²SCAN traps an electron 0.95 eV from the conduction-band bottom, at a charge of 0. Methods can differ by half an eV or more on such a carrier, even on one structure."]}, "run_times": {"this_property": ["Our DFT code, r²SCAN DFPT permittivity and Born charges with their ground state (18 atoms, 50 k-points, further k-points of its own for the field's response): 13 s on 16 vCPUs (AMD EPYC).", "Our DFT code, RPA@r²SCAN dielectric matrix at one q-point with its ground state (18 atoms, 4 k-points, 1,064 empty bands, 150 eV screening cutoff): 23 s on 16 vCPUs (AMD EPYC).", "Our DFT code, DD-RSH-CAM single point (18 atoms, 3×3×3 k-mesh): 33 s on 16 vCPUs (AMD EPYC).", "Our DFT code, DD-RSH-CAM's screened stand-in single point with band energies (18 atoms, 3×3×3 k-mesh, bands at 5 k-points): 62 s on 16 vCPUs (AMD EPYC).", "Our DFT code, r²SCAN single point (18 atoms, 50 k-points): 13 s on 4 vCPUs (Intel Xeon).", "Our DFT code, HSE06 single point with band energies (18 atoms, 3×3×3 k-mesh, bands at 5 k-points): 63 s on 16 vCPUs (AMD EPYC).", "Our DFT code, r²SCAN single point with band energies (18 atoms, 80 k-points, bands at 4 k-points): 18 s on 4 vCPUs (Intel Xeon).", "Our DFT code, r²SCAN DFPT Γ-point phonons, permittivity and Born charges with their ground state (18 atoms, 50 k-points, further k-points of its own for the field's response): 37 s on 16 vCPUs (AMD EPYC).", "pydefect, finite-size charge corrections, 22 runs: 2 to 3 s each on 4 vCPUs (AMD EPYC), summing to 59 s.", "Its runs, timed or not, include those on the perfect crystal, and the semilocal search for the defect's structures."]}}